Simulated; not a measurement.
{"subject": "A step of wet etching: the Si–O bond of SiF–O at a corner of the cube Si₈O₁₂, whose other corners bear H, attacked in water by water, helped by H₃PO₄, with 3 further water molecules", "context": "The cluster is a free molecule that stands for one site of SiO₂, with no lattice to hold it. The etchant is met in hot phosphoric acid. Clusters and etchants are crossed systematically, so this needn't be a workable etch, and one step's rate isn't a film's etch rate.", "cluster_smiles": "F[Si:1]12O[SiH]3O[SiH]4O[SiH]5O[SiH](O3)O[SiH](O[SiH](O5)O[SiH](O4)O1)[O:2]2", "etchant_smiles": "[OH2:3].OP(O)(O)=O", "numbered_atoms": "1 is the centre, 2 leaves it, and 3 or an atom like it attacks. Protons on N, O, S and halogens are free to move, so the names are of the starting forms.", "total_charge": 0, "method": {"search": "A learned potential (OrbMol-v2), with a correction for the solvent that we fitted to DFT, searched at random for the complexes, intermediates and saddles, with protons passing directly or by way of the other molecules. It kept only paths on which the named etchant breaks the named bond, though a water may bind the centre too, and which leave the cluster's other bonds whole. So an attack by another of the molecules, on another bond or on a capping group may be faster. Most of that search ran on a quicker network that we taught to copy the potential, which then refined the lowest. All structures are closed shells, so no path by way of radicals, or of the solid's own electrons and holes, was searched.", "structures_and_vibrations": "B3LYP-D4 in PySCF, in a C-PCM continuum of water with SMD's radii (but at least 2 Å for metals), then converged the lowest candidates, followed each saddle downhill to both its ends by relaxations in short steps, and gave the vibrations, by differences of its forces. Its basis is def2-SVP on H to F, and def2-TZVP on heavier atoms without the main groups' f functions, with diffuse functions on N, chalcogens and halogens. Every structure, vibration and energy here is from DFT or beyond. ", "energies": "Final energies are single points by PySCF, in the def2-TZVPD basis with density fitting, in SMD's continuum of water at 25 °C, with SMD18's radii for Br and I and at least 2 Å for each metal. Elements past Kr have def2's scalar-relativistic core potentials, and there is no other relativity, no spin–orbit coupling and no counterpoise correction. The second continuum is C-PCM, with 1.2 times the van der Waals radii (1.32 Å for H, and at least 2.4 Å for metals) and no surface tensions. The values in a vacuum are on the same structures. There most ions with two or more negative charges don't bind their last electrons, which only the basis holds in.", "charges_and_bond_orders": "Charges, Wiberg's bond orders (both in intrinsic atomic orbitals) and frontier levels are ωB97M-V's in SMD. Atoms are numbered by their lines in that point's own structure, and angles are in degrees.", "free_energies": "A free energy adds to each method's energy the zero-point and thermal terms of a rigid rotor and harmonic oscillator, with Grimme's free-rotor entropy for soft modes, at 1 mol/L. Each state is the lowest arrangement that was found for it, with no symmetry number or entropy of conformers, so values are for one bond. Changes of conformer and of hydrogen bonds, the moves of protons away from an intermediate's centre or within the reactants' and products' complexes, and a metal's uptake of water are all taken to be fast.", "barriers_and_rates": "The barrier is the largest rise in free energy along the path, from the separate reactants, their complex, or any intermediate that is reached before that rise's top. B3LYP-D4, with estimated thermal terms, judges which minima off the path are so reached. But where such a minimum seemed deep enough to raise the barrier, and its way in lay within about 30 kJ/mol of that top, ωB97M-V at 25 °C settles it for all methods. Every method's barrier is along the path that is lowest by ωB97M-V, which needn't be its own lowest. Rates are Eyring's, with no tunnelling or recrossing. The continuum is that of pure water at 25 °C at every temperature, which is a rough stand-in for a hot or concentrated bath, and its own entropy is counted in the energy. Bringing molecules together costs a gas's entropy here, so a barrier from the separate reactants probably grows too fast with temperature, by roughly 15 kJ/mol in 100 K, and these rates give no reliable activation energy."}, "known_errors": "These calculations missed their check against measurements, in every method. On 31 measured rates of molecules in water, ωB97M-V's barriers are 13 kJ/mol (17%) off on average, which is over a hundredfold in rate. It orders 49 of 53 clearly different pairs of molecules' rates rightly, but its differences are about as far off as the measured ones are large. Against 19 etch rates of Si, Ge and their compounds, each taken as one site's barrier, it's 27 kJ/mol (30%) off, and orders only 16 of 21 clear pairs rightly, so it doesn't predict selectivities. Its 22 activation energies are 30 kJ/mol (51%) too low on average. No molecule tested an oxidation, fluoride's attack on Si, or any bond of Si or Ge but Si–O, and nothing tested HfO₂, ZrO₂, a low-k film or any III–V compound but AlN. For Si–O bonds, ωB97M-V's barriers are 13 kJ/mol (19%) too high on average for four methylsiloxanes with H₃O⁺ and OH⁻, but 30 (30%) too low against six etch rates of silica. Water's own path also runs in such a bath, so a barrier above water's doesn't mean that this etchant slows the step. In our own tests, three new searches in place of the one, with an earlier and less thorough way of following them up, moved 102 barriers by 4 kJ/mol (6%) on average, 13 of them by over 10, and by at most 26. Converging and vibrating the structures again in a triple-zeta basis on every atom moved 21 smaller cases' barriers by 1.2 kJ/mol (1.4%) on average, and by at most 4. The forces leave out the grid's response. Adding it, on a finer grid, moved 34 structures' free energies by 0.3 kJ/mol on average (0.4% of a typical barrier), and by at most 3.", "separate_reactants": {"about": "The zero of every level is the cluster alone at 1 mol/L, and the etchant together with its waters at 1 mol/L, each in the continuum.", "cluster": {"centre": "Si2", "centre's_charge": 2.03, "centre's_neighbours": [{"atoms": "Si2–O21", "group": "O(Si), which leaves", "length_ang": 1.613, "bond_order": 0.74, "charge": -1.01, "hydrogen_bonds_accepted": 0}, {"atoms": "Si2–F1", "group": "F", "length_ang": 1.592, "bond_order": 0.66, "charge": -0.57, "hydrogen_bonds_accepted": 0, "angle_from_the_leaving_atom": 108}, {"atoms": "Si2–O3", "group": "O(Si)", "length_ang": 1.613, "bond_order": 0.74, "charge": -1.01, "hydrogen_bonds_accepted": 0, "angle_from_the_leaving_atom": 111}, {"atoms": "Si2–O20", "group": "O(Si)", "length_ang": 1.613, "bond_order": 0.74, "charge": -1.01, "hydrogen_bonds_accepted": 0, "angle_from_the_leaving_atom": 111}], "highest_filled_eV": -11.425, "lowest_empty_eV": 0.795}, "etchant_with_its_waters": {"molecules": "H₃PO₄ + 4 H₂O", "highest_filled_eV": -11.133}}, "mechanism": "associative: the centre takes a new group, and the bond breaks afterwards", "lowest_path_found": [{"point": "the reactants' complex", "molecules": "Si₈H₇O₁₂F + H₃PO₄ + 4 H₂O", "free_energy_at_25_C_kJ_per_mol": {"ωB97M-V": 22.2, "PBE0-D3(BJ)": 23.3, "r²SCAN-D4": 21.3, "LC-ωPBE-D3(BJ)": 19.2, "ωB97M-V in C-PCM": 30.2}, "energy_without_thermal_terms_by_ωB97M-V_kJ_per_mol": -35.2, "centre": "Si2", "centre's_charge": 2.01, "centre's_neighbours": [{"atoms": "Si2–O21", "group": "O(Si), which leaves", "length_ang": 1.612, "bond_order": 0.74, "charge": -1.01, "hydrogen_bonds_accepted": 0}, {"atoms": "Si2–F1", "group": "F", "length_ang": 1.591, "bond_order": 0.66, "charge": -0.57, "hydrogen_bonds_accepted": 0, "angle_from_the_leaving_atom": 109}, {"atoms": "Si2–O3", "group": "O(Si)", "length_ang": 1.616, "bond_order": 0.73, "charge": -1.01, "hydrogen_bonds_accepted": 0, "angle_from_the_leaving_atom": 110}, {"atoms": "Si2–O20", "group": "O(Si)", "length_ang": 1.612, "bond_order": 0.74, "charge": -1.0, "hydrogen_bonds_accepted": 0, "angle_from_the_leaving_atom": 112}], "imaginary_modes_counted_as_real_per_cm": ["16i"]}, {"point": "saddle 1", "what": "Between the two ends of its descents, Si2–O30 forms and H48 moves from O30 to O27.", "unstable_mode_per_cm": "525i", "that_mode_mostly_changes": ["O30–H48", "O27–H48"], "free_energy_at_25_C_kJ_per_mol": {"ωB97M-V": 75.1, "PBE0-D3(BJ)": 71.5, "r²SCAN-D4": 63.9, "LC-ωPBE-D3(BJ)": 67.9, "ωB97M-V in C-PCM": 84.4}, "energy_without_thermal_terms_by_ωB97M-V_kJ_per_mol": 11.0, "centre": "Si2", "centre's_charge": 1.93, "centre's_neighbours": [{"atoms": "Si2–O21", "group": "O(Si), which leaves", "length_ang": 1.66, "bond_order": 0.66, "charge": -1.01, "hydrogen_bonds_accepted": 0}, {"atoms": "Si2–F1", "group": "F", "length_ang": 1.643, "bond_order": 0.6, "charge": -0.59, "hydrogen_bonds_accepted": 0, "angle_from_the_leaving_atom": 123}, {"atoms": "Si2–O3", "group": "O(Si)", "length_ang": 1.703, "bond_order": 0.58, "charge": -1.01, "hydrogen_bonds_accepted": 0, "angle_from_the_leaving_atom": 93}, {"atoms": "Si2–O20", "group": "O(Si)", "length_ang": 1.665, "bond_order": 0.65, "charge": -1.01, "hydrogen_bonds_accepted": 0, "angle_from_the_leaving_atom": 118}, {"atoms": "Si2–O30", "group": "OH", "length_ang": 1.849, "bond_order": 0.46, "charge": -0.76, "hydrogen_bonds_accepted": 2, "angle_from_the_leaving_atom": 86}], "other_changing_bonds": [{"atoms": "O27–H48", "length_ang": 1.16, "bond_order": 0.47}, {"atoms": "O30–H48", "length_ang": 1.257, "bond_order": 0.37}]}, {"point": "intermediate 1", "what": "an adduct", "molecules": "Si₈H₈O₁₃F⁻ + H₃PO₄ + H₃O⁺ + 2 H₂O", "free_energy_at_25_C_kJ_per_mol": {"ωB97M-V": 68.3, "PBE0-D3(BJ)": 68.1, "r²SCAN-D4": 61.1, "LC-ωPBE-D3(BJ)": 63.2, "ωB97M-V in C-PCM": 76.3}, "energy_without_thermal_terms_by_ωB97M-V_kJ_per_mol": -4.7, "centre": "Si2", "centre's_charge": 1.9, "centre's_neighbours": [{"atoms": "Si2–O21", "group": "O(Si), which leaves", "length_ang": 1.786, "bond_order": 0.5, "charge": -1.0, "hydrogen_bonds_accepted": 1}, {"atoms": "Si2–F1", "group": "F", "length_ang": 1.753, "bond_order": 0.46, "charge": -0.62, "hydrogen_bonds_accepted": 1, "angle_from_the_leaving_atom": 177}, {"atoms": "Si2–O3", "group": "O(Si)", "length_ang": 1.661, "bond_order": 0.66, "charge": -1.01, "hydrogen_bonds_accepted": 0, "angle_from_the_leaving_atom": 91}, {"atoms": "Si2–O20", "group": "O(Si)", "length_ang": 1.651, "bond_order": 0.67, "charge": -1.01, "hydrogen_bonds_accepted": 0, "angle_from_the_leaving_atom": 93}, {"atoms": "Si2–O30", "group": "OH", "length_ang": 1.675, "bond_order": 0.7, "charge": -0.85, "hydrogen_bonds_accepted": 1, "angle_from_the_leaving_atom": 88}]}, {"point": "saddle 2", "what": "Between the two ends of its descents, Si2–O21 breaks, H40 moves from O28 to O23 and H48 moves from O27 to O21.", "unstable_mode_per_cm": "518i", "that_mode_mostly_changes": ["O27–H48", "O21–H48"], "free_energy_at_25_C_kJ_per_mol": {"ωB97M-V": 76.7, "PBE0-D3(BJ)": 69.6, "r²SCAN-D4": 62.6, "LC-ωPBE-D3(BJ)": 67.4, "ωB97M-V in C-PCM": 86.3}, "energy_without_thermal_terms_by_ωB97M-V_kJ_per_mol": 15.6, "centre": "Si2", "centre's_charge": 1.93, "centre's_neighbours": [{"atoms": "Si2–O21", "group": "OH(Si), which leaves", "length_ang": 1.904, "bond_order": 0.39, "charge": -0.9, "hydrogen_bonds_accepted": 0}, {"atoms": "Si2–F1", "group": "F", "length_ang": 1.692, "bond_order": 0.53, "charge": -0.63, "hydrogen_bonds_accepted": 0, "angle_from_the_leaving_atom": 177}, {"atoms": "Si2–O3", "group": "O(Si)", "length_ang": 1.667, "bond_order": 0.65, "charge": -1.0, "hydrogen_bonds_accepted": 1, "angle_from_the_leaving_atom": 88}, {"atoms": "Si2–O20", "group": "O(Si)", "length_ang": 1.633, "bond_order": 0.69, "charge": -1.01, "hydrogen_bonds_accepted": 0, "angle_from_the_leaving_atom": 88}, {"atoms": "Si2–O30", "group": "OH", "length_ang": 1.668, "bond_order": 0.71, "charge": -0.85, "hydrogen_bonds_accepted": 1, "angle_from_the_leaving_atom": 85}], "other_changing_bonds": [{"atoms": "O21–H48", "length_ang": 1.172, "bond_order": 0.44}, {"atoms": "O23–H40", "length_ang": 1.408, "bond_order": 0.25}, {"atoms": "O27–H48", "length_ang": 1.244, "bond_order": 0.38}, {"atoms": "O28–H40", "length_ang": 1.067, "bond_order": 0.57}], "other_imaginary_modes_counted_as_real_per_cm": ["8i"]}, {"point": "the products' complex", "molecules": "Si₈H₉O₁₃F + H₃PO₄ + 3 H₂O", "free_energy_at_25_C_kJ_per_mol": {"ωB97M-V": 24.3, "PBE0-D3(BJ)": 17.0, "r²SCAN-D4": 15.5, "LC-ωPBE-D3(BJ)": 21.5, "ωB97M-V in C-PCM": 28.4}, "energy_without_thermal_terms_by_ωB97M-V_kJ_per_mol": -34.2, "centre": "Si2", "centre's_charge": 2.01, "centre's_neighbours": [{"atoms": "Si2–O21", "group": "OH(Si), which leaves", "length_ang": 3.689, "bond_order": 0, "charge": -0.89, "hydrogen_bonds_accepted": 1}, {"atoms": "Si2–F1", "group": "F", "length_ang": 1.607, "bond_order": 0.62, "charge": -0.56, "hydrogen_bonds_accepted": 1}, {"atoms": "Si2–O3", "group": "O(Si)", "length_ang": 1.604, "bond_order": 0.74, "charge": -1.01, "hydrogen_bonds_accepted": 0}, {"atoms": "Si2–O20", "group": "O(Si)", "length_ang": 1.608, "bond_order": 0.75, "charge": -1.01, "hydrogen_bonds_accepted": 0}, {"atoms": "Si2–O30", "group": "OH", "length_ang": 1.616, "bond_order": 0.78, "charge": -0.89, "hydrogen_bonds_accepted": 1}]}], "barrier": {"at_25_C_kJ_per_mol": {"ωB97M-V": 76.7, "PBE0-D3(BJ)": 71.5, "r²SCAN-D4": 63.9, "LC-ωPBE-D3(BJ)": 67.9, "ωB97M-V in C-PCM": 86.3}, "range_over_the_methods_kJ_per_mol": 22.4, "that_range_as_percent_of_ωB97M-V's_barrier": 29, "by_ωB97M-V_it_runs": "from the separate reactants to saddle 2", "its_parts_by_ωB97M-V_kJ_per_mol": {"energy_in_a_vacuum": -4.6, "the_continuum": 20.1, "zero_point_energy": -1.7, "thermal_enthalpy": -3.7, "minus_T_times_entropy": 66.5}, "the_same_rise_by_the_structures'_B3LYP-D4_kJ_per_mol": 64.7}, "rates": [{"celsius": 25, "barrier_by_ωB97M-V_kJ_per_mol": 76.7, "log10_of_the_rate_per_second_with_1_mol_per_L_of_etchant": {"ωB97M-V": -0.6, "PBE0-D3(BJ)": 0.3, "r²SCAN-D4": 1.6, "LC-ωPBE-D3(BJ)": 0.9, "ωB97M-V in C-PCM": -2.3}, "log10_of_the_dilute_rate_constant_from_the_separate_reactants_by_ωB97M-V_L_per_mol_s": -0.6}, {"celsius": 80, "barrier_by_ωB97M-V_kJ_per_mol": 89.4, "log10_of_the_rate_per_second_with_1_mol_per_L_of_etchant": {"ωB97M-V": -0.4, "PBE0-D3(BJ)": 0.4, "r²SCAN-D4": 1.5, "LC-ωPBE-D3(BJ)": 1.0, "ωB97M-V in C-PCM": -1.8}}, {"celsius": 160, "barrier_by_ωB97M-V_kJ_per_mol": 108.0, "log10_of_the_rate_per_second_with_1_mol_per_L_of_etchant": {"ωB97M-V": -0.1, "PBE0-D3(BJ)": 0.6, "r²SCAN-D4": 1.5, "LC-ωPBE-D3(BJ)": 1.0, "ωB97M-V in C-PCM": -1.2}}], "net_reaction": {"about": "That bond's reaction with the neutral reagent, between separate molecules in the continuum with no explicit water, each at 1 mol/L but for water, which is pure. Against eight measured equilibria, ωB97M-V's net reactions are 28 kJ/mol (109%) too favourable for the four in which HF replaces a borate's OH, and 6 (47%) off on average for the rest.", "smiles": "F[Si]12O[SiH]3O[SiH]4O[SiH]5O[SiH](O3)O[SiH](O[SiH](O5)O[SiH](O4)O1)O2 + O >> O[SiH]1O[SiH]2O[SiH]3O[SiH](O1)O[SiH]1O[SiH](O3)O[SiH](O2)O[Si](O)(F)O1", "free_energy_at_25_C_kJ_per_mol": {"ωB97M-V": 19.6, "PBE0-D3(BJ)": 16.9, "r²SCAN-D4": 14.4, "LC-ωPBE-D3(BJ)": 21.7, "ωB97M-V in C-PCM": 18.5}, "energy_without_thermal_terms_by_ωB97M-V_kJ_per_mol": -9.6}, "other_saddles_or_held_points": {"about": "These are the structures' own B3LYP-D4 energies, with no thermal terms, above the reactants' complex. None is on the paths above.", "list": [{"between": ["the reactants' complex", "an adduct"], "is_a_saddle": true, "energy_kJ_per_mol": 32.4, "changing_bonds_ang": ["Si–O 2.24"]}, {"between": ["intermediate 1", "an adduct"], "is_a_saddle": true, "energy_kJ_per_mol": 56.1, "changing_bonds_ang": ["O–H 1.21", "O–H 1.20"]}, {"between": ["the reactants' complex", "an adduct"], "is_a_saddle": true, "energy_kJ_per_mol": 63.6, "changing_bonds_ang": ["Si–O 1.95", "Si–O 3.01"]}, {"between": ["intermediate 1", "an adduct"], "is_a_saddle": true, "energy_kJ_per_mol": 65.4, "changing_bonds_ang": ["Si–O 2.92", "O–H 1.05", "O–H 1.47"]}, {"between": ["an adduct", "an adduct"], "is_a_saddle": true, "energy_kJ_per_mol": 67.4, "changing_bonds_ang": ["Si–O 2.79"]}]}, "starts_in_the_search": 11005, "series": ["SiF with three bridges to a siloxane cage, in which what changes is the cage", "SiF–O at a corner of the cube Si₈O₁₂, whose other corners bear H with each etchant"], "structures_ang": {"the separate cluster": ["F 2.967 1.187 -2.805", "Si 1.857 0.744 -1.755", "O 2.421 1.048 -0.274", "Si 2.157 0.998 1.343", "O 1.902 -0.551 1.775", "Si 1.023 -1.920 1.645", "O -0.522 -1.598 2.054", "Si -1.900 -0.762 1.796", "O -1.592 0.832 1.956", "Si -0.767 2.156 1.484", "O 0.831 1.881 1.676", "O -1.067 2.435 -0.096", "Si -1.033 1.926 -1.643", "O -1.895 0.550 -1.776", "Si -2.157 -0.998 -1.330", "O -2.419 -1.051 0.277", "O -0.831 -1.882 -1.683", "Si 0.759 -2.168 -1.483", "O 1.067 -2.430 0.095", "O 1.586 -0.833 -1.956", "O 0.522 1.602 -2.049", "H 3.316 1.538 2.045", "H 1.571 -2.949 2.523", "H -2.918 -1.173 2.758", "H -1.174 3.310 2.280", "H -1.569 2.953 -2.529", "H -3.313 -1.531 -2.044", "H 1.178 -3.313 -2.282"], "the reactants' complex": ["F -2.937 1.491 1.448", "Si -1.497 0.851 1.667", "O -1.293 0.667 3.260", "Si -0.333 0.231 4.513", "O 1.049 1.089 4.434", "Si 2.403 1.468 3.606", "O 3.234 0.101 3.291", "Si 3.332 -1.345 2.542", "O 2.139 -2.307 3.099", "Si 0.577 -2.587 3.468", "O 0.012 -1.356 4.379", "O -0.293 -2.661 2.089", "Si -0.630 -1.968 0.651", "O 0.766 -1.604 -0.095", "Si 2.114 -0.706 -0.263", "O 3.145 -1.130 0.935", "O 1.776 0.881 -0.106", "Si 1.199 2.126 0.768", "O 1.982 2.174 2.199", "O -0.390 1.859 1.070", "O -1.455 -0.580 0.927", "O -2.225 -0.555 -5.278", "O -0.308 0.085 -2.396", "P -1.155 1.402 -2.554", "O -0.198 2.557 -2.129", "O -1.393 1.614 -4.099", "O -2.407 1.417 -1.751", "O 2.217 2.465 -3.054", "O -1.816 -1.987 -2.955", "O -3.756 -0.936 -1.425", "H -1.020 0.493 5.773", "H 3.225 2.380 4.397", "H 4.630 -1.955 2.811", "H 0.451 -3.843 4.203", "H -1.434 -2.875 -0.156", "H 2.737 -0.959 -1.558", "H 1.384 3.393 0.077", "H -2.138 -1.210 -4.545", "H -3.168 -0.546 -5.504", "H 2.622 3.343 -3.145", "H 0.742 2.540 -2.515", "H -1.758 0.801 -4.590", "H 2.763 2.006 -2.394", "H -0.811 -0.768 -2.590", "H -1.553 -2.896 -2.750", "H -2.595 -1.768 -2.374", "H -4.605 -0.847 -1.884", "H -3.328 -0.047 -1.499"], "saddle 1": ["F -3.034 0.170 1.829", "Si -1.588 0.274 1.056", "O -0.753 0.387 2.535", "Si -0.436 0.570 4.084", "O 0.249 2.053 4.303", "Si 1.304 2.960 3.448", "O 2.759 2.212 3.449", "Si 3.614 1.006 2.760", "O 3.014 -0.432 3.231", "Si 1.786 -1.427 3.647", "O 0.679 -0.573 4.495", "O 1.108 -2.043 2.297", "Si 0.738 -1.730 0.731", "O 1.890 -0.725 0.161", "Si 2.560 0.714 -0.144", "O 3.475 1.140 1.137", "O 1.385 1.846 -0.372", "Si 0.222 2.696 0.446", "O 0.800 3.110 1.907", "O -1.104 1.778 0.529", "O -0.724 -1.054 0.559", "O -1.095 -2.800 -2.915", "O 0.323 -0.740 -2.593", "P -0.276 0.503 -3.181", "O 0.737 1.723 -3.137", "O -0.489 0.411 -4.741", "O -1.602 0.924 -2.537", "O -2.993 -2.524 -1.261", "O -1.859 -1.854 -5.291", "O -2.570 0.065 -0.498", "H -1.583 0.457 4.987", "H 1.432 4.277 4.068", "H 5.018 1.116 3.147", "H 2.299 -2.515 4.478", "H 0.769 -2.992 -0.007", "H 3.382 0.665 -1.350", "H -0.068 3.907 -0.322", "H -1.463 -2.587 -3.822", "H -0.467 -1.995 -2.716", "H -2.865 -1.602 -0.918", "H 1.044 1.934 -2.228", "H -1.009 -0.395 -5.021", "H -2.889 -3.105 -0.491", "H -1.881 -2.731 -2.235", "H -2.813 -1.716 -5.415", "H -1.566 -2.345 -6.077", "H -3.434 0.505 -0.463", "H -2.023 0.482 -1.551"], "intermediate 1": ["F -0.250 0.693 -2.450", "Si 0.434 0.616 -0.838", "O -0.959 -0.125 -0.317", "Si -1.652 -1.403 0.377", "O -1.311 -2.747 -0.496", "Si -0.181 -3.674 -1.215", "O 0.690 -4.442 -0.067", "Si 1.512 -4.391 1.341", "O 0.635 -3.572 2.445", "Si 0.087 -2.104 2.913", "O -1.096 -1.633 1.897", "O 1.319 -1.038 2.849", "Si 2.158 -0.064 1.822", "O 3.279 -0.979 1.065", "Si 3.716 -2.386 0.373", "O 2.928 -3.616 1.103", "O 3.298 -2.356 -1.207", "Si 2.089 -1.705 -2.107", "O 0.816 -2.733 -2.098", "O 1.675 -0.313 -1.405", "O 1.091 0.629 0.823", "O -0.744 3.974 -2.605", "O -1.749 3.811 3.133", "P -1.404 2.971 1.847", "O -0.252 3.735 1.116", "O -2.647 2.808 1.045", "O -0.806 1.617 2.369", "O -2.918 0.839 -2.674", "O -2.939 3.078 -1.478", "O 0.535 2.288 -0.834", "H -3.102 -1.219 0.429", "H -0.827 -4.658 -2.081", "H 1.763 -5.749 1.818", "H -0.431 -2.191 4.276", "H 2.854 0.949 2.621", "H 5.158 -2.587 0.500", "H 2.556 -1.533 -3.482", "H -0.772 3.870 -3.570", "H -0.483 4.896 -2.449", "H -1.029 3.912 3.782", "H 0.148 3.203 0.334", "H -2.791 2.968 -0.470", "H -3.391 0.119 -2.229", "H -1.959 0.626 -2.592", "H -2.117 3.505 -1.878", "H -3.001 2.141 -1.916", "H 0.153 2.752 -1.611", "H -0.082 1.221 1.787"], "saddle 2": ["F -0.777 0.550 -3.543", "Si -0.049 0.573 -2.016", "O -1.434 0.031 -1.264", "Si -2.039 -1.330 -0.603", "O -1.648 -2.604 -1.542", "Si -0.665 -3.700 -2.234", "O 0.198 -4.456 -1.074", "Si 1.108 -4.375 0.276", "O 0.297 -3.525 1.409", "Si -0.204 -2.039 1.861", "O -1.418 -1.562 0.887", "O 1.043 -0.996 1.704", "Si 1.874 -0.054 0.657", "O 2.907 -0.978 -0.187", "Si 3.306 -2.419 -0.844", "O 2.505 -3.604 -0.060", "O 2.853 -2.423 -2.416", "Si 1.571 -1.827 -3.246", "O 0.367 -2.935 -3.244", "O 1.093 -0.522 -2.419", "O 0.762 0.712 -0.298", "O -0.580 1.165 3.726", "O -0.424 4.464 2.147", "P -0.722 3.612 0.948", "O 0.265 4.037 -0.210", "O -2.194 3.920 0.483", "O -0.584 2.094 1.155", "O -0.400 3.571 4.452", "O -3.262 2.230 -1.181", "O 0.207 2.219 -2.109", "H -3.491 -1.203 -0.504", "H -1.449 -4.676 -2.986", "H 1.386 -5.720 0.770", "H -0.657 -2.077 3.248", "H 2.620 0.954 1.411", "H 4.745 -2.639 -0.741", "H 1.964 -1.541 -4.624", "H 0.246 0.673 3.857", "H -0.600 1.390 2.763", "H -0.395 4.000 3.475", "H 0.289 3.386 -0.975", "H -2.594 3.269 -0.187", "H -0.440 2.542 4.271", "H 0.453 3.769 4.878", "H -3.322 2.579 -2.084", "H -2.676 1.449 -1.247", "H -0.138 2.616 -2.925", "H 0.102 1.399 0.385"], "the products' complex": ["F 0.029 0.415 -3.290", "Si 0.752 0.049 -1.901", "O -0.388 -0.400 -0.865", "Si -1.460 -1.306 -0.037", "O -1.221 -2.871 -0.430", "Si -0.150 -4.091 -0.590", "O 0.499 -4.425 0.868", "Si 1.300 -3.913 2.194", "O 0.478 -2.683 2.876", "Si -0.138 -1.174 2.798", "O -1.185 -1.092 1.550", "O 1.072 -0.113 2.568", "Si 2.537 0.344 2.017", "O 3.185 -0.843 1.110", "Si 3.657 -2.373 0.820", "O 2.778 -3.386 1.748", "O 3.379 -2.700 -0.753", "Si 2.310 -2.682 -1.980", "O 1.035 -3.623 -1.609", "O 1.789 -1.145 -2.193", "O 2.387 1.620 1.008", "O -3.391 1.988 -0.654", "O -0.135 3.557 -0.909", "P -0.480 3.545 0.636", "O -1.341 2.264 0.911", "O -1.352 4.823 0.831", "O 0.713 3.557 1.526", "O -3.616 4.710 -0.371", "O -2.860 1.047 -3.128", "O 1.472 1.424 -1.452", "H -2.829 -0.924 -0.362", "H -0.821 -5.274 -1.119", "H 1.433 -5.011 3.146", "H -0.845 -0.864 4.039", "H 3.399 0.654 3.163", "H 5.078 -2.555 1.107", "H 2.950 -3.156 -3.203", "H -4.086 1.422 -0.284", "H -3.183 1.616 -1.553", "H 0.453 2.812 -1.201", "H -2.138 2.118 0.297", "H -2.256 4.832 0.339", "H -3.613 5.158 -1.232", "H -3.656 3.743 -0.575", "H -3.329 0.214 -3.294", "H -1.923 0.837 -3.283", "H 1.921 1.467 -0.556", "H 1.792 2.390 1.271"]}, "run_times": ["search by a learned potential (OrbMol-v2) plus a model of solvation (48 atoms): 1,296 s on 32 vCPUs (Intel Xeon).", "convergence of saddles, with the descents to their ends, by B3LYP-D4 in C-PCM water, in PySCF, 7 runs (48 atoms): 4,215 to 8,364 s each on 32 vCPUs (AMD EPYC, Intel Xeon).", "relaxation of the lowest candidates by B3LYP-D4 in C-PCM water, in PySCF, 4 runs (31 to 48 atoms): 1,131 to 4,558 s each on 32 vCPUs (AMD EPYC, Intel Xeon).", "vibrations by B3LYP-D4 in C-PCM water, in PySCF, 34 runs (28 to 48 atoms): 860 to 4,277 s each on 32 vCPUs (AMD EPYC, Intel Xeon).", "def2-TZVPD single points in PySCF, in four functionals in SMD water, and in ωB97M-V also in C-PCM and a vacuum, 8 runs (48 atoms): 1,490 to 3,678 s each on 32 vCPUs (AMD EPYC, Intel Xeon).", "search by a learned potential (OrbMol-v2) plus a model of solvation, 4 runs (20 to 31 atoms): 369 to 826 s each on 16 vCPUs (AMD EPYC, Intel Xeon).", "relaxation of the lowest candidates by B3LYP-D4 in C-PCM water, in PySCF (28 atoms): 139 s on 16 vCPUs (AMD EPYC).", "relaxation of the lowest candidates by B3LYP-D4 in C-PCM water, in PySCF, 2 runs (20 atoms): 146 to 182 s each on 8 vCPUs (AMD EPYC).", "vibrations by B3LYP-D4 in C-PCM water, in PySCF, 2 runs (20 atoms): 343 to 352 s each on 16 vCPUs (AMD EPYC, Intel Xeon).", "def2-TZVPD single points in PySCF, in four functionals in SMD water, and in ωB97M-V also in C-PCM and a vacuum, 3 runs (3 to 20 atoms): 18 to 464 s each on 4 vCPUs (AMD EPYC, Intel Xeon).", "search by a learned potential (OrbMol-v2) plus a model of solvation (3 atoms): 10 s on 4 vCPUs (AMD EPYC).", "relaxation of the lowest candidates by B3LYP-D4 in C-PCM water, in PySCF (3 atoms): 17 s on 4 vCPUs (AMD EPYC).", "vibrations by B3LYP-D4 in C-PCM water, in PySCF (3 atoms): 7 s on 4 vCPUs (AMD EPYC).", "def2-TZVPD single points in PySCF, in four functionals in SMD water, and in ωB97M-V also in C-PCM and a vacuum, 2 runs (28 to 31 atoms): 742 to 1,196 s each on 16 vCPUs (AMD EPYC)."]}